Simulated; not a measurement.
{"formula": "Ga2SnTe", "space_group": "I-42d", "property": "surface energy and band edges", "of": {"face": "(1 1 0)", "termination": "Ga2SnTe, with Ga2SnTe at 2.18 Å beneath it as cut"}, "method": {"name": "r²SCAN+rVV10 on a slab, with HSE06 for the band edges that are marked so", "program": "dft", "known_error": "In our tests on ten faces, ionisation energies were on average 0.4 eV off in HSE06 and 0.8 in r²SCAN, and up to 1.1 and 1.7 too low (MgO), and seven faces' affinities 0.3 and 0.4 eV off on average, and up to 0.9 and 1.2; the surface energy is untested."}, "notes": ["The cut breaks 3.7 Ga–Sn (2.61 Å) and 3.7 Ga–Te (2.74 Å) bonds per nm², for the two new faces together.", "The slab is bare and stoichiometric. A learned potential (PET-OMat) chose its cut and starting positions, from which r²SCAN+rVV10 relaxed it, with its middle held. A reconstruction may have been missed.", "The remaining notes are on the crystal's structure and ground state.", "The ground state's two gaps alone don't show whether spin–orbit coupling has inverted the bands.", "With spin–orbit coupling a gap in r²SCAN+rVV10 is usually too narrow, unless the bands are inverted, so it needn't be nearer the real one than the gap without."], "caution": "Some of these results are doubtful; see the notes after them.", "values": {"surface_energy_J_per_m2": 0.61, "ionisation_energy_eV": 4.6, "electron_affinity_eV": 4.22, "ionisation_energy_hse06_eV": 4.71, "electron_affinity_hse06_eV": 4.01, "gap_at_face_eV": 0.38, "tensile_surface_stress_averaged_over_directions_N_per_m": 0.5, "outer_atoms_move_out_from_slab_middle_A": {"Ga": {"least": -0.57, "greatest": -0.43}, "Sn": 0.53, "Te": 0.05}}, "structure": {"cell": {"a": 6.16, "c": 12.425}, "sites": [["Ga", "8d", 0.2319, 0.25, 0.125], ["Sn", "4a", 0, 0, 0], ["Te", "4b", 0, 0, 0.5]], "relaxed_in": "r²SCAN+rVV10", "starting_structure": "a calculated one from the Alexandria database", "slab": {"atoms": 40, "thickness_A": 21.8, "surface_cell": {"a": 7.59, "b": 7.59, "gamma": 109.9}}}, "ground_state": {"method": "r²SCAN+rVV10", "program": "dft", "energy_above_hull_meV_per_atom": 41, "magnetic_order": "none"}, "notes_on_the_results": {"notes": ["Those differ slightly, which adds to the error of any difference between the runs, and can by itself fail a check.", "The values leave out spin–orbit coupling, which takes the crystal's gap from 0.38 to 0.21 eV, and can move both band edges. If it inverts the bands, the real face may have states that cross the gap.", "Another cut of this face gives 0.73 J/m².", "The remaining notes are on the crystal's structure and ground state.", "In r²SCAN+rVV10, a gap as narrow as this crystal's is often half the real one, or less."]}, "run_times": {"this_property": ["The learned potential PET-OMat, first guess at the structure, which DFT may not use (8 atoms): 7 s on 4 vCPUs (Intel Xeon).", "The learned potential PET-OMat, screening and relaxations of candidate slabs, 3 runs (at most 128 atoms): from 47 s (1 face) to 5.2 min (13 faces) on 16 vCPUs (AMD EPYC), summing to 7.2 min.", "r²SCAN+rVV10 relaxation in a fixed cell, 2 runs (24 atoms, cell with vacuum): 2.2 min (9 k-points, 5 steps) and 3.2 min (16 k-points, 7 steps) on 4 vCPUs (Intel Xeon).", "r²SCAN+rVV10 relaxation in a fixed cell, 2 runs (cell with vacuum): 5 s (40 atoms, 9 k-points, 6 steps) and 6 s (48 atoms, 6 k-points, 7 steps) on one H100 GPU.", "r²SCAN+rVV10 relaxation in a fixed cell (48 atoms, 15 k-points, cell with vacuum, 5 steps): 71 s on 16 vCPUs (AMD EPYC 9R45).", "r²SCAN+rVV10 single point, 7 runs: from 10 s (8 atoms, 128 k-points) to 2.6 min (16 atoms, 525 k-points) on 4 vCPUs, summing to 7.6 min.", "r²SCAN+rVV10 single point (48 atoms, 35 k-points, cell with vacuum): 2.4 min on 16 vCPUs (AMD EPYC).", "r²SCAN+rVV10 single point with band energies, 3 runs (cell with vacuum): from 66 s (32 atoms, 25 k-points, bands at 16 k-points) to 3.2 min (64 atoms, 15 k-points, bands at 14 k-points) on 16 vCPUs (Intel Xeon), summing to 6.1 min.", "HSE06 single point with band energies (8 atoms, 75 k-points, bands at 2 k-points): 25 s on 16 vCPUs (AMD EPYC).", "r²SCAN+rVV10 single point with band energies (8 atoms, 75 k-points, bands at 1 k-point): 9 s on 4 vCPUs (Intel Xeon Platinum 8488C).", "HSE06 single point (24 atoms, 9 k-points, cell with vacuum): 5.3 min on 16 vCPUs (AMD EPYC).", "r²SCAN+rVV10 relaxation in a fixed cell, 7 runs (cell with vacuum): from 59 s (24 atoms, 30 k-points, 4 steps) to 2.5 min (80 atoms, 15 k-points, 6 steps) on 16 vCPUs, summing to 13 min.", "r²SCAN+rVV10 single point, 16 runs: from 17 s (24 atoms, 12 k-points, cell with vacuum) to 8.2 min (80 atoms, 35 k-points, cell with vacuum) on 16 vCPUs (Intel Xeon), summing to 35 min.", "r²SCAN+rVV10 single point, 3 runs: from 49 s (8 atoms, 140 k-points) to 73 s (16 atoms, 105 k-points) on 4 vCPUs (Intel Xeon), summing to 2.9 min.", "HSE06 single point, 4 runs (cell with vacuum): from 64 s (24 atoms, 9 k-points) to 14 min (48 atoms, 6 k-points) on 16 vCPUs (Intel Xeon), summing to 28 min.", "Together these used 27 vCPU-hours and 12 s of an H100.", "These runs were for 6 cuts of its faces together."]}}